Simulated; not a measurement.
{"material": "amorphous SiO₂/largely crystalline HfO₂ with an oxide layer of 75% Yb and 25% Mg", "family": "dipole layers between amorphous silica and largely crystalline hafnia", "design": {"dopant": "Mg", "codopant": "Yb", "share": 75}, "added_cations_1e14_per_cm2": {"Mg": 1.81, "Yb": 5.44}, "method": "Learned potentials made this structure. NEP89 quenched the two films, and PET-MAD relaxed them, and then, with every mass set to 25 u, melted the middle of the stack at 5000 K, held it at 3200 K for 4.5 ps, cooled it to 1400 K in 9 ps and then to 100 K, and relaxed it. r²SCAN in VASP at 420 eV (PAW, Γ point, dipole correction) then relaxed it for up to 12 steps, towards 0.12 eV/Å. Atoms tagged 0 stayed where the potentials put them, and those tagged 2 moved as one body. A threshold shift is the vacuum step of a blank, which is the same stack with a layer of HfO₂, less this stack's. The learned potential is poor for open 4f shells, so it melted Lu in place of Yb, and only the DFT relaxation tells the two apart. There Yb is trivalent, with its 4f electrons held in the core, so their levels are left out of the gap. Our DFT code has no PAW file of Eu, Gd or Yb with 4f in the core, so VASP calculated these cells. The undoped ones are our DFT code's.", "check_against_measurements": "This method missed its check: for six elements, differences between mean shifts were 0.32 V off, where 0.25 was allowed and predicting no change gives 0.44. That supports a large change's direction, and not its size. The other quantities are unchecked. No measured shift was compared for Yb.", "limits": "There is no silicon channel, gate metal or fixed charge, and the layer was put at the interface by hand. The potentials have no explicit long-range electrostatics. PET-MAD's energies favour large dipoles more than r²SCAN's do, so it probably exaggerates differences between layers. The slab's free faces can set its gap. The melt's height is fixed by an assumed volume for each oxide, which the added thickness mostly repeats.", "note": "This is one small glass. Its step scatters from glass to glass by 0.6 to 1.2 V, depending on the layer, so only the mean of many is a prediction. A state's shares are of its weight inside VASP's PAW spheres, and another division would give other shares.", "zero_of_the_shifts": "The blank only adds HfO₂ to HfO₂, which should shift nothing, yet its vacuum step lies 0.26 ± 0.05 V from that of the stack with no layer, for an unknown cause. So the zero of these shifts is unsure by about that much, and those from the blank were mostly more negative than the measured ones.", "threshold_shift_of_all_cells_V": {"mean": -0.277, "standard_error": 0.067, "cells": 126, "mean_from_the_stack_with_no_layer": -0.003}, "r2SCAN": {"vacuum_step_hafnia_less_silica_eV": -1.01, "slab_gap_eV": 4.255, "highest_filled_state_shares": {"Si": 0.0, "O": 0.94, "Hf": 0.06, "Mg": 0.0, "Yb": 0.0}, "lowest_empty_state_shares": {"Si": 0.0, "O": 0.16, "Hf": 0.75, "Mg": 0.0, "Yb": 0.08}, "threshold_shift_V": -0.499, "largest_force_left_eV_per_angstrom": 0.088, "dopants": {"Mg": {"effective_coordination_number": 3.88, "oxygen_bond_angstrom": 1.954, "share_of_its_oxygens_on_Si": 0.5, "share_of_its_oxygens_on_Hf": 0.75}, "Yb": {"effective_coordination_number": 5.7, "oxygen_bond_angstrom": 2.235, "share_of_its_oxygens_on_Si": 0.38, "share_of_its_oxygens_on_Hf": 0.72}}, "Si_O_Si_bridges": 41, "oxygens_on_one_Si": 14, "O_O_bonds": 0}, "structure_from_the_learned_potentials": {"cell_angstrom": [10.5, 10.5, 29.0], "elements": "Si O O O O O O Si O Si O O Si O Si Si O O O O O O O Si O Si Si Si O Si O O Si O Si O O O Si Si O O O O O O Si Si O O O O O O Si Si O O O O O Si Si O O O O Si O Si O Si O Hf Hf O Hf Hf Hf O O Hf Hf O O Hf Hf O Hf O O O O O O O Hf O Hf Hf O O O Hf O O O O O O Hf O O Hf O O O Hf O O O Hf O O O Hf O Hf O O O O O O O Hf Hf O Hf Hf O O O O O O O Mg O O O O O Yb Yb Yb Yb O Mg Yb Yb O O", "tags": "0001010101010001011001101010100111000001011010011110001100101100101111101222212122212212112121222111122122112211111112222221122111212121122121111111111111111111111", "positions_angstrom": [[4.192, 7.309, 6.348], [10.113, 2.678, 7.024], [5.676, 0.878, 5.226], [0.667, 4.22, 12.586], [7.445, 2.252, 6.732], [3.005, 5.159, 13.007], [2.158, 2.069, 6.503], [3.754, 9.014, 10.976], [2.629, 6.923, 6.121], [6.859, 4.475, 14.293], [1.363, 6.406, 8.449], [7.04, 5.784, 15.415], [7.486, 5.762, 8.683], [6.693, 7.176, 8.57], [5.198, 10.013, 6.046], [7.805, 0.414, 9.666], [8.448, 8.192, 6.482], [7.729, 5.141, 10.154], [9.199, 6.678, 11.827], [10.499, 6.681, 6.081], [5.989, 3.708, 5.359], [4.158, 2.568, 10.287], [1.644, 6.11, 10.977], [3.377, 1.341, 7.299], [7.557, 8.273, 15.903], [1.363, 6.176, 6.821], [7.258, 0.568, 12.521], [5.959, 2.256, 6.109], [2.522, 8.427, 10.026], [1.162, 3.162, 7.185], [6.44, 9.789, 7.067], [6.519, 6.709, 11.696], [2.37, 6.809, 9.723], [8.207, 0.29, 11.227], [8.837, 1.728, 7.329], [5.156, 6.067, 5.989], [8.263, 9.516, 8.885], [6.666, 4.734, 7.729], [5.213, 7.354, 9.186], [9.837, 0.767, 13.922], [4.788, 8.552, 5.442], [2.414, 2.497, 13.721], [4.041, 6.285, 9.913], [4.737, 2.256, 7.209], [6.189, 0.783, 9.646], [1.644, 3.34, 8.74], [6.424, 5.077, 6.135], [5.067, 1.274, 10.754], [6.639, 9.663, 13.05], [3.965, 0.11, 11.141], [7.697, 4.738, 12.934], [8.926, 6.031, 7.999], [8.643, 1.626, 8.937], [3.774, 10.405, 6.715], [1.298, 2.69, 12.602], [7.87, 5.847, 11.662], [4.245, 7.67, 7.946], [7.83, 5.786, 5.634], [5.156, 8.578, 10.233], [1.404, 4.589, 6.498], [1.164, 6.835, 13.536], [8.271, 6.769, 15.851], [8.938, 6.659, 6.489], [8.978, 0.225, 6.717], [6.017, 1.546, 12.083], [2.813, 1.052, 8.796], [1.722, 2.292, 11.086], [2.572, 2.372, 9.75], [7.286, 3.209, 15.163], [1.528, 5.596, 12.507], [3.574, 8.232, 12.397], [8.029, 9.513, 7.275], [2.254, 3.684, 18.287], [9.452, 1.583, 23.347], [4.204, 9.416, 22.246], [0.705, 7.977, 23.77], [5.953, 1.581, 23.347], [7.538, 1.903, 16.661], [9.452, 6.832, 23.346], [4.339, 9.6, 20.229], [2.454, 8.299, 21.953], [7.702, 9.419, 22.249], [2.453, 6.829, 23.343], [4.204, 4.536, 19.841], [0.7, 5.536, 23.712], [0.703, 4.165, 22.244], [9.256, 3.23, 19.524], [7.698, 5.539, 23.719], [1.37, 8.328, 18.338], [0.823, 9.524, 20.052], [7.704, 2.731, 23.773], [7.708, 4.314, 20.067], [5.953, 3.051, 21.958], [9.177, 6.153, 17.017], [7.704, 7.98, 23.774], [4.202, 7.977, 23.772], [7.702, 4.169, 22.247], [3.022, 6.197, 15.686], [5.004, 6.312, 16.255], [4.669, 8.298, 18.746], [7.586, 9.627, 20.089], [2.453, 3.049, 21.952], [4.201, 2.728, 23.772], [0.571, 6.148, 16.096], [7.698, 0.29, 23.722], [9.441, 0.33, 21.762], [4.451, 8.281, 16.72], [1.161, 8.235, 16.196], [0.705, 2.727, 23.771], [2.448, 0.325, 21.761], [2.19, 5.277, 19.527], [2.984, 7.278, 19.248], [6.137, 2.244, 18.005], [4.219, 0.17, 16.676], [0.322, 1.512, 19.015], [1.083, 4.26, 15.749], [5.715, 6.617, 18.295], [0.704, 9.415, 22.245], [9.452, 8.304, 21.958], [5.948, 0.328, 21.762], [0.7, 0.286, 23.714], [4.203, 4.166, 22.245], [2.45, 5.575, 21.76], [9.943, 8.852, 18.123], [5.58, 10.072, 18.122], [5.953, 6.829, 23.346], [5.947, 5.578, 21.76], [6.128, 0.69, 19.69], [8.547, 0.321, 17.444], [1.076, 6.269, 18.073], [4.203, 0.286, 23.717], [3.285, 1.923, 16.735], [5.954, 8.302, 21.958], [2.725, 9.866, 17.982], [9.441, 5.579, 21.761], [5.964, 9.202, 14.784], [9.348, 10.406, 19.389], [9.453, 3.053, 21.958], [2.453, 1.58, 23.344], [4.211, 3.164, 18.23], [4.203, 5.535, 23.716], [9.494, 7.039, 14.824], [8.082, 1.602, 19.759], [0.538, 4.252, 20.141], [10.219, 1.086, 15.498], [10.022, 9.648, 13.864], [3.97, 9.914, 14.851], [6.108, 5.393, 19.786], [5.059, 7.393, 14.414], [8.229, 1.082, 13.722], [0.087, 1.649, 12.85], [4.68, 4.405, 16.721], [9.16, 3.087, 17.524], [4.72, 6.326, 12.485], [3.228, 4.016, 14.889], [2.312, 0.687, 19.706], [0.712, 2.52, 16.932], [5.267, 4.685, 14.056], [9.964, 7.814, 13.089], [9.58, 9.427, 16.126], [2.838, 8.066, 14.56], [4.239, 1.661, 19.611], [6.156, 0.482, 15.779]]}, "structure_after_r2SCAN": {"cell_angstrom": [10.5, 10.5, 29.0], "elements": "Si O O O O O O Si O Si O O Si O Si Si O O O O O O O Si O Si Si Si O Si O O Si O Si O O O Si Si O O O O O O Si Si O O O O O O Si Si O O O O O Si Si O O O O Si O Si O Si O Hf Hf O Hf Hf Hf O O Hf Hf O O Hf Hf O Hf O O O O O O O Hf O Hf Hf O O O Hf O O O O O O Hf O O Hf O O O Hf O O O Hf O O O Hf O Hf O O O O O O O Hf Hf O Hf Hf O O O O O O O Mg O O O O O Yb Yb Yb Yb O Mg Yb Yb O O", "tags": "0001010101010001011001101010100111000001011010011110001100101100101111101222212122212212112121222111122122112211111112222221122111212121122121111111111111111111111", "positions_angstrom": [[4.192, 7.309, 6.348], [10.113, 2.678, 7.024], [5.676, 0.878, 5.226], [0.472, 4.283, 12.328], [7.445, 2.252, 6.732], [2.771, 5.246, 12.932], [2.158, 2.069, 6.503], [3.689, 9.08, 10.883], [2.629, 6.923, 6.121], [6.623, 4.51, 14.136], [1.363, 6.406, 8.449], [6.761, 5.831, 15.232], [7.486, 5.762, 8.683], [6.693, 7.176, 8.57], [5.198, 10.013, 6.046], [7.79, 0.42, 9.664], [8.448, 8.192, 6.482], [7.716, 5.068, 10.11], [9.018, 6.751, 11.712], [10.499, 6.681, 6.081], [5.989, 3.708, 5.359], [4.132, 2.611, 10.258], [1.495, 6.34, 10.958], [3.377, 1.341, 7.299], [7.186, 8.306, 15.812], [1.363, 6.176, 6.821], [7.159, 0.546, 12.507], [5.959, 2.256, 6.109], [2.484, 8.538, 9.879], [1.162, 3.162, 7.185], [6.44, 9.789, 7.067], [6.329, 6.63, 11.472], [2.315, 6.91, 9.697], [8.146, 0.282, 11.237], [8.837, 1.728, 7.329], [5.156, 6.067, 5.989], [8.263, 9.516, 8.885], [6.666, 4.734, 7.729], [5.213, 7.354, 9.186], [9.763, 0.81, 13.772], [4.788, 8.552, 5.442], [2.134, 2.583, 13.648], [3.951, 6.339, 9.928], [4.737, 2.256, 7.209], [6.176, 0.814, 9.625], [1.644, 3.34, 8.74], [6.424, 5.077, 6.135], [5.047, 1.316, 10.72], [6.502, 9.643, 12.981], [3.938, 0.163, 11.096], [7.574, 4.793, 12.86], [8.926, 6.031, 7.999], [8.643, 1.626, 8.937], [3.774, 10.405, 6.715], [1.091, 2.758, 12.462], [7.737, 5.846, 11.57], [4.245, 7.67, 7.946], [7.83, 5.786, 5.634], [5.108, 8.624, 10.185], [1.404, 4.589, 6.498], [0.868, 6.82, 13.515], [7.966, 6.848, 15.676], [8.938, 6.659, 6.489], [8.978, 0.225, 6.717], [5.968, 1.581, 12.067], [2.813, 1.052, 8.796], [1.67, 2.246, 11.041], [2.554, 2.369, 9.738], [7.023, 3.225, 14.974], [1.305, 5.668, 12.409], [3.4, 8.276, 12.27], [8.029, 9.513, 7.275], [1.941, 3.777, 18.042], [9.08, 1.702, 23.05], [3.832, 9.535, 21.949], [0.333, 8.096, 23.473], [5.58, 1.7, 23.05], [7.218, 1.961, 16.478], [9.08, 6.951, 23.049], [3.935, 9.726, 19.954], [2.082, 8.418, 21.656], [7.329, 9.538, 21.952], [2.081, 6.948, 23.046], [3.866, 4.65, 19.584], [0.327, 5.655, 23.416], [0.331, 4.284, 21.947], [8.92, 3.318, 19.263], [7.326, 5.658, 23.422], [1.056, 8.419, 18.083], [0.473, 9.629, 19.772], [7.332, 2.85, 23.476], [7.357, 4.388, 19.785], [5.581, 3.17, 21.661], [8.918, 6.126, 16.74], [7.332, 8.099, 23.477], [3.83, 8.096, 23.475], [7.329, 4.288, 21.95], [2.79, 6.265, 15.552], [4.748, 6.413, 16.096], [4.322, 8.434, 18.499], [7.233, 9.751, 19.799], [2.081, 3.168, 21.655], [3.828, 2.847, 23.475], [0.289, 6.238, 15.836], [7.326, 0.408, 23.425], [9.069, 0.448, 21.465], [4.169, 8.398, 16.471], [0.9, 8.308, 15.978], [0.333, 2.846, 23.474], [2.076, 0.444, 21.464], [1.846, 5.376, 19.253], [2.664, 7.379, 18.979], [5.791, 2.325, 17.782], [3.89, 0.3, 16.419], [-0.027, 1.611, 18.771], [0.807, 4.367, 15.528], [5.393, 6.762, 18.082], [0.331, 9.534, 21.948], [9.079, 8.422, 21.661], [5.576, 0.447, 21.465], [0.327, 0.405, 23.417], [3.83, 4.285, 21.948], [2.077, 5.694, 21.463], [9.628, 8.922, 17.848], [5.216, 10.2, 17.884], [5.581, 6.948, 23.049], [5.575, 5.697, 21.463], [5.789, 0.818, 19.43], [8.272, 0.387, 17.131], [0.765, 6.37, 17.816], [3.831, 0.405, 23.42], [3.004, 2.071, 16.487], [5.582, 8.421, 21.661], [2.406, 9.957, 17.716], [9.068, 5.698, 21.464], [5.668, 9.25, 14.668], [9.011, 10.488, 19.092], [9.08, 3.172, 21.661], [2.081, 1.698, 23.048], [3.905, 3.267, 18.016], [3.83, 5.654, 23.419], [9.161, 7.304, 14.674], [7.744, 1.687, 19.425], [0.186, 4.367, 19.852], [10.2, 1.084, 15.328], [10.009, 9.714, 13.625], [3.679, 9.988, 14.628], [5.773, 5.498, 19.521], [4.823, 7.433, 14.248], [8.111, 1.002, 13.759], [-0.187, 1.792, 12.67], [4.468, 4.496, 16.534], [8.843, 3.152, 17.27], [4.524, 6.332, 12.34], [3.004, 4.085, 14.779], [1.976, 0.793, 19.426], [0.411, 2.634, 16.707], [5.049, 4.683, 13.81], [9.778, 7.919, 12.921], [9.325, 9.468, 15.856], [2.604, 8.123, 14.41], [3.896, 1.779, 19.378], [5.829, 0.566, 15.574]]}, "run_times": ["melt and quench of 2 cells with the learned potential PET-MAD, 64 runs (163 atoms): 2,110 to 5,695 s each on 4 vCPUs (AMD EPYC, Intel Xeon).", "r²SCAN relaxation in VASP, 128 runs (163 atoms): 940 to 15,876 s each on 16 vCPUs (AMD EPYC, Intel Xeon).", "HSE06 single point in VASP, 4 runs (163 atoms): 1,570 to 2,206 s each on 16 vCPUs (AMD EPYC)."]}